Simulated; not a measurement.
{"formula": "ScZrC", "space_group": "P2_1/c", "property": "Bader charges", "method": {"name": "r²SCAN, with Bader's analysis of the density", "program": "our DFT code", "known_error": "In our tests on over 100 crystals, our DFT code's and VASP's mean charges of an element differed by 0.01 e in the median, and by about 0.3 e at most, in perchlorates, where our DFT code's match a calculation with all the electrons."}, "notes": ["A Bader charge is not an oxidation state: in a salt it's usually smaller, and in an alloy it also counts how the atoms share the space.", "Our own script averages the atoms' charges, and gives any maximum of the density on a bond between two like atoms of a non-metal or metalloid to those atoms.", "Electrons between the atoms, as in an electride, count as an atom's unless the density has a maximum there."], "structure": {"cell": {"a": 5.769, "b": 6.664, "c": 5.775, "beta": 109.44}, "sites": [["Sc", "4e", 0.2318, 0.1235, 0.4996], ["Zr", "4e", 0.2266, 0.6272, 0.4853], ["C", "4e", 0.0042, 0.6241, 0.7437]], "relaxed_in": "r²SCAN", "starting_structure": "a calculated one from the Alexandria database"}, "values": {"mean_charges_e": {"Sc": 1.48, "Zr": 0.82, "C": -2.31}, "mean_basin_volumes_Å3": {"Sc": 12.6, "Zr": 22.8, "C": 16.9}}, "ground_state": {"method": "r²SCAN", "program": "our DFT code", "energy_above_hull_meV_per_atom": 50, "magnetic_order": "none"}, "run_times": {"this_property": ["Our DFT code, r²SCAN single point with Bader charges (12 atoms, 432 k-points): 22 s on 16 vCPUs (Intel Xeon)."]}}